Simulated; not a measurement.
{"formula": "CaAg2In5", "space_group": "Immm", "property": "electric field gradients and quadrupole couplings", "method": {"name": "r²SCAN", "program": "dft", "known_error": "In our tests on 74 crystals, 83 quadrupole couplings of various elements lay typically 10% from the measured ones, and within 25% four times in five, though small ones can be far off."}, "notes": ["The gradients are for atoms at rest. Vzz is the tensor's principal value of largest size. A coupling is the size of eQVzz/h, for the isotope's tabulated quadrupole moment Q (Stone, IAEA, INDC(NDS)-0833, 2021). A site's number counts its element's sites in the structure's order.", "Spin–orbit coupling is left out, which can move the gradients at and beside In. In our tests it moved some heavy elements' by next to nothing, and Bi's in Bi₂Se₃ by over half."], "caution": "Some of these results are doubtful; see the notes after them.", "structure": {"cell": {"a": 4.356, "b": 8.249, "c": 10.884}, "sites": [["Ca", "2a", 0, 0, 0], ["Ag", "4j", 0.5, 0, 0.2364], ["In", "2d", 0.5, 0, 0.5], ["In", "8l", 0, 0.1921, 0.355]], "relaxed_in": "r²SCAN", "starting_structure": "a calculated one from the Alexandria database"}, "values": {"sites": {"Ca": {"Vzz_1e21_V_per_m2": 1.63, "asymmetry": 0.07, "isotope": "43Ca", "quadrupole_coupling_size_MHz": 1.6, "highest_NQR_line_MHz": 0.343}, "Ag": {"Vzz_1e21_V_per_m2": -3.25, "asymmetry": 0.84}, "In1": {"Vzz_1e21_V_per_m2": -4.05, "asymmetry": 0.26, "Vzz_axis": "along c (towards a neighbouring Ag)", "isotope": "115In", "quadrupole_coupling_size_MHz": 75.6, "highest_NQR_line_MHz": 12.5}, "In2": {"Vzz_1e21_V_per_m2": -7.97, "asymmetry": 0.0, "Vzz_axis": "at 15° to its shortest bond (to Ag)", "isotope": "115In", "quadrupole_coupling_size_MHz": 149, "highest_NQR_line_MHz": 24.8}}}, "ground_state": {"method": "r²SCAN", "program": "dft", "energy_above_hull_meV_per_atom": 59, "magnetic_order": "none"}, "notes_on_the_results": {"notes": ["By Löwdin's projections, In1's p orbital along the axis of Vzz holds 0.80 electrons, and the two across it 0.69 each on average; In2's p orbital along the axis of Vzz holds 0.81 electrons, and the two across it 0.68 each on average. These counts move charge from anions to cations, so they compare only between sites with like neighbours, and to about 0.03 electron. In our tests an imbalance of under 0.2 electron followed the gradient poorly.", "At Ca and Ag, a coarser mesh of k-points may change the gradient by up to a quarter, or by 0.04 × 10²¹ V/m² where it is small.", "Where the asymmetry is near 1, Vzz's sign and axis say little."]}, "run_times": {"this_property": ["r²SCAN single point with electric field gradients, 2 runs (8 atoms): 13 s (1,080 k-points) and 20 s (2,160 k-points) on 16 vCPUs (AMD EPYC).", "r²SCAN single point (8 atoms, 540 k-points): 30 s on 4 vCPUs (AMD EPYC).", "Together these used 11 vCPU-minutes."]}}